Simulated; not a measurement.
{"title": "The residual resistivity of amorphous WSi2", "composition, at.%": {"W": 33.3, "Si": 66.7}, "the perfect crystal": "WSi2 (C11b), I4/mmm (139)", "series": ["The residual resistivity of amorphous W–Si", "The residual resistivity of WSi2 (C11b) as it loses its order", "The residual resistivity of amorphous silicides"], "method": "The Kubo–Greenwood formula, summed by our own script on the levels and velocities of plane-wave PAW DFT in VASP 6.6.1, in r²SCAN, PBEsol and LDA, all on structures that PBEsol relaxed at 400 eV on 2×2×2 k-points. Each method has one self-consistent run on each cell, on 8 other inequivalent k-points, at 400 eV, with a Gaussian smearing of 0.1 eV and the PBE PAW datasets Si and W. The runs have no spin, and no moments were tried. A periodic cell conducts perfectly by itself, so each one's conductivity, as a mean over directions, was summed with an added scattering rate η of 0.1 to 0.5 eV (a Lorentzian's half width), and fitted to 1/(ρ + aη) + cη. The result is the cells' mean ρ, and the extrapolation is our own. The atoms are at rest, so it leaves out phonons, as well as grain boundaries, surfaces, spin–orbit coupling and localisation beyond the cell.", "structures found by": "Three glasses of 141 atoms in a cube were quenched on the learned potential PET-MAD-XS, which has no spin, with every mass set to 40 u. Each random packing was held at 4200 K for 4 ps, cooled to 1260 K at a fixed volume, in 20 ps, and then further at zero pressure. The learned potential PET-MAD relaxed its atoms, and PBEsol then relaxed those and its volume. That is a far faster quench than any real one, and a deposited film may be less dense, differently ordered, partly crystalline or of several phases.", "our tests": "We haven't tested the size of the glass's cell, or the speed of its quench.", "lab check": "This method missed its lab check on glasses. r²SCAN (or PBEsol, for one with moments) was off by a factor of 1.5 on average, where our limit for passing is 1.35, against the measured resistivities of 14 amorphous alloys of transition metals with Si, Al or N. It was too low for 12 of them, and sevenfold too low for the richest in Si. It also put two of Ti with Si in the wrong order, among three pairs that differ only in composition. All were of two elements, only one had N, and none had Cu, Ru, Rh, Ir, B, C, O or two transition metals.", "doubts": ["In our lab check, glasses with 65% of Si or more came out too low, by up to sevenfold.", "Some of these results are doubtful; see the notes after them."], "results": {"r²SCAN": {"the residual resistivity, in µΩ·cm": 315, "the same from each cell alone, µΩ·cm": [312, 303, 330], "the same from η of 0.2 to 0.6 eV, µΩ·cm": 308, "states at the Fermi level, per eV and atom": 0.34, "the perfect crystal's states there": 0.069, "energy over the perfect crystal, eV per atom": 0.478}, "PBEsol": {"the residual resistivity, in µΩ·cm": 289, "the same from each cell alone, µΩ·cm": [290, 277, 300], "the same from η of 0.2 to 0.6 eV, µΩ·cm": 283, "states at the Fermi level, per eV and atom": 0.38, "the perfect crystal's states there": 0.073, "energy over the perfect crystal, eV per atom": 0.476}, "LDA": {"the residual resistivity, in µΩ·cm": 287, "the same from each cell alone, µΩ·cm": [287, 275, 298], "the same from η of 0.2 to 0.6 eV, µΩ·cm": 281, "states at the Fermi level, per eV and atom": 0.38, "the perfect crystal's states there": 0.074, "energy over the perfect crystal, eV per atom": 0.471}}, "the methods' range, as % of their mean": 9, "each element's rough share of the states at the Fermi level within the atoms' spheres, in r²SCAN, %": {"W": 82, "Si": 18}, "the relaxed cells, in PBEsol": {"density, g/cm³": 8.97, "the perfect crystal's density, g/cm³": 9.95, "swelling over the perfect crystal with as many atoms, % by volume (unsure by 0.5 points or more)": 11.0, "shortest and typical distance from an atom of the first element to the nearest of the second, Å": {"W–W": [2.59, 2.9], "W–Si": [2.36, 2.47], "Si–Si": [2.26, 2.46]}}, "the first cell": {"vectors, Å": [[12.802, 0.0, 0.0], [0.0, 12.802, 0.0], [0.0, 0.0, 12.802]], "atoms, Å": [["Si", 12.39, 10.63, 1.31], ["Si", 7.98, 8.42, 4.08], ["Si", 4.82, 10.12, 7.49], ["Si", 5.33, 2.62, 3.96], ["Si", 2.33, 4.8, 6.17], ["Si", 0.91, 3.61, 8.48], ["Si", 5.61, 5.5, 7.27], ["Si", 9.89, 7.5, 7.56], ["Si", 12.61, 3.62, 2.99], ["Si", 0.03, 3.26, 12.52], ["Si", 0.68, 1.27, 10.85], ["Si", 11.17, 4.92, 11.59], ["Si", 2.79, 1.95, 8.91], ["Si", 12.48, 5.53, 9.65], ["Si", 5.18, 5.58, 2.8], ["Si", 2.22, 0.61, 4.63], ["Si", 8.06, 12.33, 3.06], ["Si", 11.87, 4.45, 5.78], ["Si", 11.87, 10.58, 6.5], ["Si", 1.04, 1.28, 7.27], ["Si", 10.99, 2.87, 1.32], ["Si", 4.64, 9.76, 0.31], ["Si", 3.38, 4.87, 9.89], ["Si", 12.06, 8.44, 5.38], ["Si", 8.9, 8.61, 1.26], ["Si", 7.57, 12.29, 0.56], ["Si", 4.07, 8.66, 2.93], ["Si", 12.13, 6.53, 7.41], ["Si", 5.51, 1.21, 10.15], ["Si", 3.22, 3.15, 11.73], ["Si", 6.46, 1.21, 2.32], ["Si", 10.38, 4.35, 8.08], ["Si", 9.04, 2.04, 3.3], ["Si", 7.52, 6.64, 2.47], ["Si", 10.25, 8.79, 3.28], ["Si", 5.58, 10.41, 4.47], ["Si", 11.35, 2.18, 4.61], ["Si", 5.44, 9.13, 10.47], ["Si", 9.75, 9.84, 8.3], ["Si", 1.39, 7.02, 5.98], ["Si", 2.72, 4.12, 3.6], ["Si", 7.89, 7.18, 9.5], ["Si", 4.3, 1.11, 7.08], ["Si", 2.11, 9.54, 1.63], ["Si", 5.66, 3.45, 11.36], ["Si", 6.93, 3.58, 6.08], ["Si", 7.87, 4.56, 11.36], ["Si", 7.91, 11.19, 5.18], ["Si", 3.21, 6.6, 4.26], ["Si", 9.39, 3.13, 10.46], ["Si", 1.5, 11.49, 7.24], ["Si", 11.52, 0.24, 2.95], ["Si", 5.14, 0.07, 4.22], ["Si", 2.13, 1.41, 0.46], ["Si", 10.16, 11.88, 5.1], ["Si", 8.04, 5.78, 4.92], ["Si", 1.35, 11.05, 4.74], ["Si", 9.63, 8.35, 11.09], ["Si", 1.2, 7.9, 9.95], ["Si", 8.99, 1.88, 6.85], ["Si", 1.36, 11.87, 9.84], ["Si", 6.41, 11.84, 9.0], ["Si", 5.15, 6.6, 11.65], ["Si", 4.93, 0.86, 12.8], ["Si", 12.14, 0.83, 0.61], ["Si", 3.19, 7.91, 12.35], ["Si", 5.1, 3.24, 8.73], ["Si", 9.78, 4.96, 3.02], ["Si", 6.75, 5.12, 0.78], ["Si", 8.1, 2.87, 1.16], ["Si", 1.5, 2.06, 2.81], ["Si", 8.34, 1.07, 9.62], ["Si", 9.99, 11.19, 2.17], ["Si", 11.4, 6.77, 3.12], ["Si", 2.69, 9.69, 8.88], ["Si", 7.4, 10.04, 7.45], ["Si", 11.86, 0.78, 9.16], ["Si", 3.43, 2.73, 5.67], ["Si", 7.69, 3.62, 8.74], ["Si", 0.75, 9.36, 12.12], ["Si", 7.94, 12.02, 11.06], ["Si", 10.21, 1.07, 11.48], ["Si", 11.01, 8.92, 0.21], ["Si", 10.45, 0.04, 7.34], ["Si", 4.12, 5.26, 0.66], ["Si", 7.67, 7.84, 6.33], ["Si", 1.06, 6.17, 0.03], ["Si", 3.34, 7.74, 7.48], ["Si", 11.63, 11.25, 11.42], ["Si", 12.2, 10.68, 8.97], ["Si", 5.4, 7.27, 5.54], ["Si", 11.6, 8.22, 9.16], ["Si", 6.61, 9.3, 2.41], ["Si", 9.83, 6.51, 0.16], ["W", 7.33, 1.29, 4.87], ["W", 9.61, 9.39, 5.78], ["W", 6.71, 1.49, 7.82], ["W", 10.51, 6.45, 5.36], ["W", 3.84, 1.16, 2.38], ["W", 7.82, 9.7, 9.98], ["W", 7.64, 6.98, 12.02], ["W", 10.06, 11.92, 9.71], ["W", 0.76, 8.91, 7.54], ["W", 1.1, 12.48, 2.36], ["W", 3.33, 11.04, 3.29], ["W", 11.82, 3.09, 10.15], ["W", 1.74, 6.01, 8.28], ["W", 5.4, 7.47, 1.17], ["W", 3.64, 11.7, 5.87], ["W", 7.3, 4.16, 3.15], ["W", 2.02, 3.96, 1.12], ["W", 1.41, 8.63, 4.02], ["W", 0.77, 5.8, 3.82], ["W", 5.91, 7.93, 8.04], ["W", 9.48, 10.75, 12.55], ["W", 11.87, 10.57, 3.75], ["W", 9.66, 0.78, 1.22], ["W", 3.08, 0.62, 11.01], ["W", 8.23, 5.66, 7.45], ["W", 7.36, 1.62, 11.99], ["W", 6.12, 12.12, 6.53], ["W", 9.45, 3.66, 5.19], ["W", 6.05, 5.38, 9.72], ["W", 4.78, 4.79, 5.06], ["W", 11.58, 2.35, 7.18], ["W", 12.49, 0.08, 5.41], ["W", 5.64, 11.55, 1.92], ["W", 0.9, 11.96, 12.38], ["W", 5.32, 3.06, 1.09], ["W", 5.43, 11.58, 11.36], ["W", 11.68, 5.23, 1.21], ["W", 0.05, 8.08, 1.63], ["W", 3.71, 12.03, 8.72], ["W", 7.11, 9.75, 12.77], ["W", 3.29, 11.83, 0.7], ["W", 1.0, 2.87, 5.19], ["W", 12.08, 7.3, 11.52], ["W", 3.7, 7.43, 9.89], ["W", 3.63, 8.97, 5.39], ["W", 2.99, 10.25, 11.24], ["W", 2.55, 7.0, 1.83]]}, "notes_on_the_results": {"doubts": ["Above about 300 µΩ·cm, localisation and the functionals' too small gaps matter, so the true value may be far higher.", "A relaxation stopped early, with forces of up to 0.20 eV/Å and pressures of up to 0.1 GPa."]}, "run_times": ["melting and quenching, on the learned potential PET-MAD-XS, 3 runs (141 atoms): 1,346 to 1,364 s each on 4 vCPUs (AMD EPYC).", "relaxations with the learned potential PET-MAD, and not DFT, 4 runs (141 to 189 atoms): 34 to 39 s each on 4 vCPUs (AMD EPYC).", "PBEsol relaxation, in VASP, 9 runs (141 to 189 atoms): 219 to 1,484 s each on 32 vCPUs (AMD EPYC, Intel Xeon).", "r²SCAN single point with optical matrix elements, in VASP, 6 runs (141 to 189 atoms): 542 to 1,290 s each on 32 vCPUs (AMD EPYC, Intel Xeon).", "PBEsol single point with optical matrix elements, in VASP, 6 runs (141 to 189 atoms): 388 to 1,117 s each on 32 vCPUs (AMD EPYC, Intel Xeon).", "LDA single point with optical matrix elements, in VASP, 6 runs (141 to 189 atoms): 309 to 872 s each on 32 vCPUs (AMD EPYC, Intel Xeon)."]}